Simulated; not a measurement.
{"formula": "C12H9ClMnN8", "space_group": "P-1", "property": "band gap", "method": {"name": "HSE06, without phonons or spin–orbit coupling", "program": "dft", "known_error": "We have no test on such magnets, and in our tests on 44 magnetic insulators of 3d metals HSE06 missed the measured gap by 0.7 eV on average."}, "notes": ["Whether the gap is direct is judged in the zone of the magnetic cell, which is twice as large as the crystal's primitive cell and folds its bands.", "The remaining notes are on the crystal's structure and ground state.", "r²SCAN makes azides too stable beside N₂. So an azide can seem stable though the real one would release energy by giving off N₂.", "r²SCAN+rVV10 can choose the wrong magnetic order, or give one to a crystal that really has none."], "values": {"band_gap_eV": 1.83, "gap_type": "direct", "least_direct_gap_eV": 1.83}, "structure": {"cell": {"a": 7.184, "b": 9.774, "c": 10.199, "alpha": 99.81, "beta": 91.33, "gamma": 104.46}, "sites": [["Mn", "2i", 0.2168, 0.1212, 0.4799], ["C", "2i", 0.0499, 0.3381, 0.1417], ["C", "2i", 0.0351, 0.2408, 0.2296], ["C", "2i", 0.078, 0.8999, 0.8087], ["C", "2i", 0.0495, 0.7062, 0.9827], ["C", "2i", 0.1729, 0.4086, 0.418], ["C", "2i", 0.1813, 0.939, 0.9315], ["C", "2i", 0.1677, 0.8448, 0.0206], ["C", "2i", 0.2711, 0.4499, 0.5501], ["C", "2i", 0.3072, 0.5911, 0.6179], ["C", "2i", 0.405, 0.3795, 0.7262], ["C", "2i", 0.3927, 0.6254, 0.7467], ["C", "2i", 0.4413, 0.5176, 0.8016], ["N", "2i", 0.0475, 0.8962, 0.4136], ["N", "2i", 0.1043, 0.7983, 0.3574], ["N", "2i", 0.1296, 0.2767, 0.3579], ["N", "2i", 0.1582, 0.7031, 0.3032], ["N", "2i", 0.3214, 0.3457, 0.603], ["N", "2i", 0.3815, 0.063, 0.629], ["N", "2i", 0.4133, 0.0807, 0.3317], ["N", "2i", 0.4836, 0.9909, 0.6468], ["H", "2i", 0.1403, 0.4467, 0.1695], ["H", "2i", 0.0883, 0.976, 0.7418], ["H", "2i", 0.0352, 0.6333, 0.0531], ["H", "2i", 0.1358, 0.4938, 0.3747], ["H", "2i", 0.2461, 0.8798, 0.1174], ["H", "2i", 0.269, 0.6718, 0.5694], ["H", "2i", 0.4438, 0.2926, 0.7642], ["H", "2i", 0.49, 0.4599, 0.0986], ["H", "2i", 0.4229, 0.7346, 0.8012], ["Cl", "2i", 0.3304, 0.1117, 0.975]], "relaxed_in": "r²SCAN+rVV10", "starting_structure": "a measured one from the Crystallography Open Database"}, "ground_state": {"method": "r²SCAN+rVV10", "program": "dft", "energy_above_hull_meV_per_atom": 336, "band_gap_eV": 0.72, "magnetic_order": "antiferromagnetic"}, "notes_on_the_results": {"notes": ["The remaining notes are on the crystal's structure and ground state.", "Its volume ends 8% smaller than in the measured structure from which it began. The calculation leaves out thermal and zero-point expansion."]}, "run_times": {"this_property": ["HSE06 single point with band energies (124 atoms, 4 k-points, bands at 2 k-points, spin-polarised): 2.1 min on 32 vCPUs (AMD EPYC)."]}}